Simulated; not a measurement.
{"formula": "Rh2Cu3Zn3", "space_group": "Pmmm", "property": "plasma frequency and Fermi velocity", "method": {"name": "r²SCAN", "program": "The DFT code and BoltzTraP2 26.3.1", "known_error": "In our tests on 28 metals, its plasma frequencies missed the measured ones by 13% in the median and were mostly too high, most of all in the magnets Fe and FeSn, at 1.7 and 2.6 times the measured."}, "notes": ["BoltzTraP2 interpolated the bands from 336 irreducible k-points. The sums over the Fermi surface are at 300 K, without spin–orbit coupling. The plasma frequency is Drude's, unscreened. All electrons are taken to have one mean free path λ, which isn't calculated. Correlations that make electrons heavier are left out."], "structure": {"cell": {"a": 3.751, "b": 3.847, "c": 7.038}, "sites": [["Rh", "2q", 0, 0, 0.2527], ["Cu", "1e", 0, 0.5, 0], ["Cu", "2t", 0.5, 0.5, 0.2449], ["Zn", "1b", 0.5, 0, 0], ["Zn", "1d", 0.5, 0, 0.5], ["Zn", "1g", 0, 0.5, 0.5]], "relaxed_in": "r²SCAN", "starting_structure": "a calculated one from the Alexandria database"}, "values": {"plasma_frequency_eV": 5.26, "rms_fermi_velocity_1e5_m_per_s": 7.18, "resistivity_times_mean_free_path_1e-16_ohm_m2": 12.9, "lowest_plasma_frequency_eV": 4.97, "highest_plasma_frequency_eV": 5.46, "resistivity_times_mean_free_path_along_best_axis_1e-16_ohm_m2": 11.3, "resistivity_times_mean_free_path_along_worst_axis_1e-16_ohm_m2": 14.9}, "ground_state": {"method": "r²SCAN", "program": "dft", "energy_above_hull_meV_per_atom": 9, "magnetic_order": "none"}, "notes_on_the_results": {"notes": ["The plasma frequency is 5.46 eV along c, 5.34 along a and 4.97 along b, with a root mean square of 5.26. On their own k-mesh, these sums have 0.26 states per eV and atom at the Fermi level.", "The resistivity times λ is 11.3 × 10⁻¹⁶ Ω m² along c, 13.1 along a and 14.9 along b, with a harmonic mean of 12.9."]}, "run_times": {"this_property": ["r²SCAN single point with band energies (8 atoms, 450 k-points, bands at 135 k-points): 21 s on 4 vCPUs (AMD EPYC).", "r²SCAN single point with band energies, 2 runs (8 atoms, 450 k-points): 10 s (bands at 336 k-points) and 11 s (bands at 320 k-points) on 16 vCPUs (AMD EPYC).", "BoltzTraP2, band interpolation and Boltzmann transport, 2 runs (8 atoms, 6 bands): 9 s (336 irreducible k-points) and 10 s (135 irreducible k-points) on 4 vCPUs (AMD EPYC).", "Together these used 8.3 vCPU-minutes."]}}